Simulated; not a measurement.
{"formula": "MgNi5As2", "space_group": "Immm", "property": "relaxed structure and formation energy", "method": {"name": "r²SCAN", "program": "dft", "known_error": "On compounds other than oxides and halides in our tests, it missed measured formation enthalpies by 0.06 eV per atom and volumes by 1.6% on average. Its competing phases and elements may have used any of our builds. Put on one zero, their energies agreed within 0.13 meV per atom in nine of ten, but about one magnetic run in fifty ended in another state."}, "notes": ["A learned potential took the relaxation's first steps, and DFT finished it. No distortion of lower symmetry was looked for, except any that an order of spins or orbitals brings, so the crystal may be unstable against one.", "The hull is built from a list of measured and predicted phases of these elements, in the same method. Most of those were relaxed by a learned potential and then loosely by DFT, which in a few left the potential's cell as it was.", "In our tests the cohesive energies of 22 transition metals missed by 0.4 eV per atom on average, and a compound carries its elements' errors in proportion.", "The states at the Fermi level are averaged over about 0.1 eV.", "A label such as Ni1 counts that element's sites, in the structure's order.", "The formation energy is relative to hcp Mg, ferromagnetic fcc Ni and black As (not its usual form).", "Our list of phases has no other structure of this formula, so none was compared."], "values": {"formation_energy_eV_per_atom": -0.251, "energy_above_hull_meV_per_atom": 41, "cohesive_energy_eV_per_atom": 4.09, "band_gap_eV": 0.0, "states_at_fermi_level_per_eV_per_atom": 0.59, "unenhanced_sommerfeld_coefficient_mJ_per_K2_per_mol_of_atoms": 1.39, "density_g_per_cm3": 7.37, "volume_Å3_per_atom": 13.16, "magnetic_order": "none", "dimensions_of_bonding": 3, "is_polar": false, "nearest_neighbours_Å": {"Ni–As": 2.25, "Mg–As": 2.84}, "neighbours": {"Mg": "4 As at 2.84 Å [MgAs₄ square, angles 76 to 104°]", "Ni1": "2 As at 2.30 Å and 8 Ni at 2.51 Å", "Ni2": "3 As (1 at 2.25 and 2 at 2.40 Å) and 6 Ni at 2.51 to 2.76 Å", "As": "7 Ni (2 at 2.25, 1 at 2.30 and 4 at 2.40 Å) and 2 Mg at 2.84 Å"}, "shortest_distances_of_other_pairs_Å": {"Mg–Ni": 2.98, "Mg–Mg": 3.51}, "lowest_mixture_of_other_formulas": [{"formula": "Ni12As5", "space_group": "I4/m", "share_of_atoms": 0.567, "formation_energy_eV_per_atom": -0.224, "structure_is_by_analogy": true}, {"formula": "Ni", "share_of_atoms": 0.225}, {"formula": "Mg3As2", "space_group": "Ia-3", "share_of_atoms": 0.208, "formation_energy_eV_per_atom": -0.794, "structure_is_from": "the Materials Project"}], "energy_above_that_mixture_meV_per_atom": 41}, "structure": {"cell": {"a": 3.513, "b": 6.618, "c": 9.06}, "sites": [["Mg", "2a", 0, 0, 0], ["Ni", "2d", 0.5, 0, 0.5], ["Ni", "8l", 0, 0.1923, 0.3595], ["As", "4j", 0.5, 0, 0.2464]], "relaxed_in": "r²SCAN", "before_relaxation": {"source": "a calculated one from the Alexandria database", "space_group": "Immm", "cell": {"a": 3.499, "b": 6.711, "c": 9.252}, "sites": [["Mg", "2a", 0, 0, 0], ["Ni", "2d", 0.5, 0, 0.5], ["Ni", "8l", 0, 0.1951, 0.3603], ["As", "4j", 0.5, 0, 0.2484]]}}, "notes_on_the_results": {"notes": ["Through its 4 As, Mg shares edges with 2 Mg and 4 Ni, and corners with 20 Ni. Through its 2 As, Ni1 shares corners with 4 Mg and 12 Ni (Ni–As–Ni 65 to 115°). Through its 3 As, Ni2 shares edges with 1 Mg and 3 Ni, and corners with 4 Mg and 12 Ni (Ni–As–Ni 65 to 131°).", "The relaxed crystal is itself among the listed phases, one from Alexandria.", "No lower state came from starting with parallel or opposed spins."]}, "run_times": {"relaxation_and_ground_state": ["The learned potential PET-OMat, first guess at the structure, which DFT may not use (8 atoms): 13 s on 4 vCPUs (AMD EPYC).", "r²SCAN single point, 10 runs (8 atoms): from 8 s (288 k-points, light settings) to 21 s (288 k-points, spin-polarised, light settings) on 4 vCPUs (AMD EPYC), summing to 2.5 min.", "r²SCAN single point, 2 runs (16 atoms, spin-polarised, light settings): 10 s (144 k-points) and 13 s (180 k-points) on 16 vCPUs (AMD EPYC).", "r²SCAN relaxation, 2 runs (8 atoms): 8 s (384 k-points, 6 steps) and 12 s (864 k-points, 4 steps) on 16 vCPUs (AMD EPYC).", "r²SCAN single point with band energies (8 atoms, 540 k-points, bands at 353 k-points): 14 s on 16 vCPUs (AMD EPYC).", "Together these used 26 vCPU-minutes."]}}